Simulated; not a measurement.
{"formula": "GaAl7N8", "space_group": "Cm", "property": "vacancy", "of": {"defect": "N vacancy", "site": ["N", "4b", 0.1471, 0.2547, 0.1709], "charge": 0}, "method": {"name": "r²SCAN supercell, relaxed in a fixed cell", "program": "dft", "known_error": "In 25 pure metals the vacancy's energy was 0.3 eV from the measured one on average and up to 1.1 eV off, and five vacancies other than O's in compounds with a gap were 0.2 to 1.1 eV too low; no alloy or metallic compound was checked, and of magnetic compounds only two oxides, whose O vacancies were 0.3 and 0.9 eV too high."}, "notes": ["It is in a supercell of 96 atoms that repeats every 10.0 Å.", "In the compound the chemical potential of N is at most its element's, and wherever it is lower, the vacancy costs less by as much.", "Only the neutral defect was calculated, though in a crystal with a gap a charged one may cost less.", "An element's sites are numbered in the order in which the structure lists them.", "The remaining notes are on the crystal's structure and ground state.", "The gap in r²SCAN is typically 20 to 30% too narrow, by our tests."], "structure": {"cell": {"a": 10.018, "b": 6.231, "c": 7.364, "beta": 132.88}, "sites": [["Ga", "2a", 0, 0, 0], ["Al", "2a", 0.0854, 0, 0.6667], ["Al", "2a", 0.5012, 0, 0.0005], ["Al", "2a", 0.5827, 0, 0.666], ["Al", "4b", 0.2511, 0.2502, 0.5007], ["Al", "4b", 0.3348, 0.2494, 0.1681], ["N", "2a", 0.3109, 0, 0.0007], ["N", "2a", 0.3929, 0, 0.6667], ["N", "2a", 0.8053, 0, 1], ["N", "2a", 0.8928, 0, 0.6602], ["N", "4b", 0.0613, 0.2506, 0.5007], ["N", "4b", 0.1471, 0.2547, 0.1709]], "relaxed_in": "r²SCAN", "starting_structure": "an ordered model of a disordered alloy, made by putting other elements into a structure from the Materials Project or the Crystallography Open Database and relaxing it with the learned potential PET-OMat"}, "values": {"formation_energy_with_its_atom_put_in_its_element_eV": 5.77, "the_same_with_no_atom_moved_eV": 6.0, "element_as": "N₂ molecules", "change_of_net_moment_muB": 1.0}, "ground_state": {"method": "r²SCAN", "program": "dft", "energy_above_hull_meV_per_atom": 3, "magnetic_order": "none"}, "notes_on_the_results": {"notes": ["Of the sites that DFT relaxed, the cheapest is N6.", "Relaxing moves the nearest atoms: 3 Al by 0.01 Å inwards on average; 1 Ga by 0.10 Å inwards.", "The crystal's gap in r²SCAN is 4.47 eV, and the vacancy leaves 1.0 electrons in it, about 3.1 eV above the valence band. Its empty levels lie down to about 0.2 eV under the conduction band, and further filled levels lie up to about 0.3 eV above the valence band.", "A learned potential (PET-OMat) gave DFT its first guesses, and found no other low minimum by pushing the atoms around this vacancy. Also relaxed: N4, 0.02 eV higher (its largest move is Ga's 0.11 Å and its highest filled level lies about 3.1 eV above the valence band); N3, 0.06 eV higher (its largest move is Ga's 0.10 Å and its highest filled level lies about 3.1 eV above the valence band); N5, 0.70 eV higher (its largest move is Al's 0.12 Å and its highest filled level lies about 3.1 eV above the valence band); N1, 0.73 eV higher; N2, 0.79 eV higher."]}, "run_times": {"this_property": ["The learned potential PET-OMat, relaxations of a supercell with a vacancy (95 atoms, 6 defect positions): 2.3 min on 16 vCPUs (AMD EPYC).", "r²SCAN relaxation in a fixed cell, 13 runs (6 k-points): from 19 s (96 atoms, 4 steps) to 54 s (95 atoms, spin-polarised, 7 steps) on 16 vCPUs (AMD EPYC), summing to 7.5 min.", "r²SCAN single point, 21 runs (95 atoms, spin-polarised): from 18 s (6 k-points) to 1.7 min (3×3×3 k-mesh) on 16 vCPUs (AMD EPYC), summing to 12 min.", "r²SCAN single point, 2 runs (16 atoms): 11 s (36 k-points) and 22 s (162 k-points) on 4 vCPUs (AMD EPYC).", "Together these used 5.9 vCPU-hours.", "Its runs, timed or not, include those on the perfect crystal, but not any shared ones behind its element's energy."]}}